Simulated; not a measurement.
{"formula": "MnF2", "space_group": "P4_2/mnm", "property": "relaxed structure and ground state", "method": {"name": "PBE", "program": "VASP 6.6.1", "in_general": "The crystal is relaxed with density functional theory in VASP, a plane-wave PAW code, using PBE, a GGA functional, with spin. DFT starts from a learned potential's guess (PET-MAD or PET-OMat) where that lies near the starting structure, and from the starting structure too where the guess goes far. A few collinear magnetic orders are tried wherever a moment survives, and the relaxation keeps the starting symmetry unless such an order lowers it. All this is at 0 K, for perfectly ordered crystals, without zero-point energy, spin–orbit coupling, a Hubbard U or long-range dispersion forces. VASP gives the energies, forces and stresses, and our own optimiser moves the atoms and the cell, with the stress corrected for the finite cutoff."}, "values": {"volume_Å3_per_atom": 13.52, "density_g_per_cm3": 3.8, "formation_energy_eV_per_atom": -2.334, "band_gap_eV": 2.22, "least_direct_gap_eV": 2.27, "magnetic_order": "antiferromagnetic", "net_spin_moment_μB_per_formula_unit": 0.0, "largest_atomic_spin_moment_μB": 4.18}, "structure": {"cell": {"a": 4.943, "c": 3.322}, "sites": [["Mn", "2a", 0, 0, 0], ["F", "4f", 0.304, 0.304, 0]], "relaxed_in": "PBE", "starting_structure": "a measured one from the Crystallography Open Database", "before_relaxation": {"space_group": "P4_2/mnm", "cell": {"a": 4.874, "c": 3.311}, "sites": [["Mn", "2a", 0, 0, 0], ["F", "4f", 0.3053, 0.3053, 0]]}}, "measured": ["Measured at an unlisted temperature: a = 4.874 Å and c = 3.311 Å (Baur and Khan, Acta Crystallographica B, 1971; COD 9007535). The relaxed volume is 3.2% larger. In the measured cell, the relaxed fractional coordinates put every atom within 0.01 Å of its measured place."], "notes_on_the_results": {"notes": ["Relaxed MnF₂: space group P4_2/mnm, 6 atoms in the primitive cell, 13.52 Å³ per atom, 3.80 g/cm³", "Neighbours: Mn has 6 F (2 at 2.12 and 4 at 2.15 Å) [MnF₆ octahedron, angles 79 to 101°]. F has 3 Mn (1 at 2.12 and 2 at 2.15 Å). The shortest Mn–Mn distance is 3.32 Å.", "Formation energy: −2.334 eV per atom, from α-Mn (space group I-43m, taken as ferrimagnetic, unlike the real metal) and F₂ molecules.", "Magnetism: antiferromagnetic, with no net moment. Spins are parallel out to 3.32 Å, and opposed in all of the Mn–Mn pairs at 3.87 Å and in none at 4.94 Å. The spins form alternating (100) layers, 2.5 Å apart. The moments within atomic spheres, whose radii are about 0.4 of each atom's shortest bond and so grow with it, are Mn ±4.18, F ±0.03 μB.", "This is the lowest state found from nine collinear starts. On the structure relaxed from parallel spins, rougher runs with fewer k-points give the states these energies in meV per Mn, by the share of Mn–Mn pairs that are opposed: this order (none at 3.34 Å, all at 3.88 Å and none at 4.95 Å), −50; half at 3.34 Å, 3/4 at 3.88 Å and none at 4.95 Å, −38; all at 3.34 Å, half at 3.88 Å and none at 4.95 Å, −28; all at 3.34 Å, half at 3.88 Å and half at 4.95 Å, −27; parallel, 0. With each relaxed and with the full k-points, this state lies 52 meV per Mn below parallel spins. The list leaves out further states, from −26 up.", "Band gap (PBE): 2.22 eV, indirect, from X to Γ. The least direct gap is 2.27 eV, at Γ."]}, "run_times": {"this_calculation": ["VASP, PBE single point, 13 runs (spin-polarised): from 12 s (6 atoms, 64 k-points, light settings) to 84 s (12 atoms, 36 k-points, light settings) on 16 vCPUs, summing to 8.5 min.", "VASP, PBE single point, 2 runs (24 atoms, 18 k-points, spin-polarised, light settings): 1.7 to 2.9 min each on 32 vCPUs (AMD EPYC).", "The learned potential PET-OMat, finite-difference Hessian to precondition DFT's relaxation, 2 runs (6 atoms): 7 to 9 s each on 4 vCPUs (AMD EPYC).", "VASP, PBE relaxation, 2 runs (6 atoms, 54 k-points, spin-polarised, 2 steps): 32 to 73 s each on 16 vCPUs.", "VASP, PBE single point with band energies (6 atoms, 216 k-points, bands at 171 k-points, spin-polarised): 1.9 min on 16 vCPUs (Intel Xeon).", "Together these used 5.7 vCPU-hours."]}}